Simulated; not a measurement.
{"formula": "AgMnF5", "space_group": "C2/c", "property": "magnetocrystalline anisotropy and orbital moments", "method": {"name": "r²SCAN with spin–orbit coupling, by second variation with a local stand-in for r²SCAN's exchange–correlation kernel in the spins' response", "program": "dft", "known_error": "On 20 ferromagnetic metals in our tests, given their measured structures and orders, it had the measured easy direction for 15 and the anisotropy constant within a factor of two for 10, but another order can reverse its sign."}, "notes": ["The finest k-mesh has 1,944 points, with 114 empty bands and a smearing of 0.1 eV.", "The remaining notes are on the crystal's structure and ground state.", "r²SCAN+U can choose the wrong magnetic order, or give one to a crystal that really has none."], "caution": "The crystal's structure or ground state is in some doubt; see the notes after the results.", "structure": {"cell": {"a": 7.626, "b": 7.853, "c": 7.586, "beta": 120.69}, "sites": [["Ag", "4a", 0, 0, 0], ["Mn", "4b", 0, 0.5, 0], ["F", "4e", 0, 0.459, 0.25], ["F", "8f", 0.0275, 0.2717, 0.9748], ["F", "8f", 0.222, 0.023, 0.3539]], "relaxed_in": "r²SCAN+U (U = 1.7 eV on Mn)", "starting_structure": "a calculated one, made by putting other elements into a structure from the Materials Project or the Crystallography Open Database and relaxing it with the learned potential PET-OMat"}, "values": {"anisotropy_constant_MJ_per_m3": null}, "ground_state": {"method": "r²SCAN+U", "program": "dft", "energy_above_hull_meV_per_atom": 2, "magnetic_order": "ferrimagnetic"}, "notes_on_the_results": {"notes": ["None of the figures below is given as a value, since it is an oxide or a halide that comes out as a metal, which is often false and then spoils the anisotropy.", "Spin–orbit coupling is added to the collinear state by second variation. In r²SCAN the spin moments within atomic spheres are Ag −0.25, Mn 2.78 μB. This calculation leaves out the U, so its moments and gap differ from the ground state's. The net spin moment gives μ₀M = 0.36 T.", "The easiest direction comes out as b. Spins along [0.36 0 1] cost 0.157 meV per magnetic atom more, and along [1 0 0.19], the hardest, 0.429. The barrier between the first two is K = 0.257 MJ/m³, to within about 0.004 from the k-points and their smearing.", "Orbital moments within atomic spheres, in second variation, with the spins along b and then along [0.36 0 1], and positive where parallel to the atom's spin: Ag 0.024 and 0.071; Mn −0.025 and −0.021 μB.", "The remaining notes are on the crystal's structure and ground state.", "The crystal comes out as a metal with its U, which suits insulators: a U favours moments, and an order of charges or orbitals that would open a gap can be missed."]}, "run_times": {"this_property": ["r²SCAN single point with force-theorem magnetic anisotropy, 2 runs (14 atoms, 243 k-points, spin-polarised): 47 s and 3.2 min (1,944-point k-mesh for the non-self-consistent bands) on 16 vCPUs (AMD EPYC).", "pymatgen, Ewald sums of magnetic dipoles: 1 s on 4 vCPUs (AMD EPYC).", "Together these used 64 vCPU-minutes."]}}